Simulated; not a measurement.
{"formula": "Zr2Se3S3", "space_group": "Pm", "property": "electronic permittivity and Born charges", "method": {"name": "HSE06 perturbation theory, with the ions held, on the structure from r²SCAN+rVV10", "program": "dft", "known_error": "In our tests of HSE06 on 19 crystals without moments, the electronic permittivity was typically 2% from the measured one, and at worst 35% too low."}, "notes": ["Those differ slightly, which adds to the error of any difference between the runs, and can by itself fail a check.", "The indices and the reflectance, at normal incidence, hold well below the gap and above the vibrations, and the polarisability is by Clausius and Mossotti's relation. A single permittivity is a mean over directions, and the single index and the reflectance follow from the mean electronic permittivity. The principal indices are listed lowest first, and the birefringence is their spread.", "Tensors have x along a and y in the plane of a and b, and a Born tensor is that of the atom at its site's listed position, with a row for each direction of the field. An element's sites are numbered in the structure's order.", "The structure's stability wasn't tested in HSE06."], "caution": "Some of these results are doubtful; see the notes after them.", "structure": {"cell": {"a": 5.344, "b": 3.707, "c": 9.338, "beta": 97.82}, "sites": [["Zr", "1a", 0, 0, 0], ["Zr", "1b", 0.4259, 0.5, 0.6782], ["Se", "1a", 0.1746, 0, 0.495], ["Se", "1a", 0.4753, 0, 0.8962], ["Se", "1b", 0.9498, 0.5, 0.7826], ["S", "1a", 0.5941, 0, 0.5193], ["S", "1b", 0.2358, 0.5, 0.1633], ["S", "1b", 0.8482, 0.5, 0.1671]], "relaxed_in": "r²SCAN+rVV10", "starting_structure": "a calculated one from the Materials Project"}, "values": {"electronic_permittivity": 7.39, "refractive_index": 2.72, "principal_refractive_indices": [2.323, 2.813, 2.975], "birefringence": 0.652, "reflectance_below_the_gap": 0.213, "electronic_polarisability_Å3_per_formula_unit": 29.8, "electronic_permittivity_tensor": [[7.9, 0, 0.15], [0, 8.85, 0], [0.15, 0, 5.4]], "born_charges_e": [{"site": "Zr1", "mean": 3.5, "tensor": [[2.82, 0, 0.1], [0, 5.69, 0], [0.04, 0, 1.99]]}, {"site": "Zr2", "mean": 3.36, "tensor": [[2.77, 0, 0], [0, 5.5, 0], [0.02, 0, 1.82]]}, {"site": "Se1", "mean": -0.52, "tensor": [[0.33, 0, -0.19], [0, -1.58, 0], [-0.6, 0, -0.32]]}, {"site": "Se2", "mean": -1.77, "tensor": [[-2.15, 0, -0.03], [0, -2.24, 0], [0, 0, -0.93]]}, {"site": "Se3", "mean": -1.75, "tensor": [[-2.09, 0, -0.02], [0, -2.22, 0], [-0.02, 0, -0.94]]}, {"site": "S1", "mean": -1.04, "tensor": [[-0.97, 0, 0.19], [0, -1.65, 0], [0.59, 0, -0.49]]}, {"site": "S2", "mean": -0.92, "tensor": [[-0.45, 0, -0.26], [0, -1.74, 0], [-0.69, 0, -0.57]]}, {"site": "S3", "mean": -0.86, "tensor": [[-0.26, 0, 0.21], [0, -1.76, 0], [0.67, 0, -0.57]]}]}, "ground_state": {"method": "r²SCAN+rVV10", "program": "dft", "energy_above_hull_meV_per_atom": 50, "magnetic_order": "none"}, "notes_on_the_results": {"notes": ["The field's k-mesh was a little too coarse. So HSE06's response is corrected by two thirds of the change that r²SCAN shows from that mesh to a converged one, since HSE06's electronic permittivity changed by about that share in our tests. Uncorrected, the mean electronic permittivity is 7.20.", "Light that passes straight through the layers has indices of 2.811 and 2.975, which differ by 0.164.", "Where the gap without exact exchange is narrow or closed, as it is here, HSE06's electronic permittivity can be far off.", "The remaining notes are on the crystal's structure and ground state.", "At its size, the gap in r²SCAN+rVV10 is typically 20 to 40% too narrow, by our tests, and can be under half the real one."]}, "run_times": {"this_property": ["HSE06 single point (8 atoms, 48 k-points): 27 s on 16 vCPUs (AMD EPYC).", "HSE06 DFPT permittivity and Born charges with their ground state (8 atoms, 48 k-points): 14 min on 16 vCPUs (AMD EPYC).", "r²SCAN DFPT permittivity and Born charges with their ground state (8 atoms, 48 k-points): 53 s on 16 vCPUs (AMD EPYC).", "r²SCAN DFPT permittivity and Born charges with their ground state (8 atoms, 126 k-points, 480-point k-mesh for the density and further k-points of its own for the field's response): 92 s on 16 vCPUs (AMD EPYC).", "Together these used 4.5 vCPU-hours."]}}